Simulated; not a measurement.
{"material": "amorphous Ga₀.₇Al₀.₃O₁.₅ on Si", "family": "amorphous insulators on silicon, germanium and other cubic channels", "design": {"channel": "Si", "host": "Ga", "guest": "Al", "share": 0.3, "nitrogen": 0}, "what": "one cell of amorphous Ga₀.₇Al₀.₃O₁.₅", "formula": "Al15Ga35O75", "method": "Quenched from the melt with the learned potential PET-MAD, which also gave the vibrations, and relaxed with its cell in r²SCAN (our DFT code). The gap with vibrations is from one snapshot, so its difference from the gap at rest is noisy. A gap is at Γ. It passes over one filled level for every 20 anions, and up to as many empty ones that are spread over fewer than ten atoms. The optical permittivity is from r²SCAN in VASP.", "check_against_measurements": {"summary": "This method failed its check, against internal photoemission from one group on 12 channels and photoemission from seven groups on silicon. Between channels, a change in the insulator's conduction edge over the channel's valence edge was 0.68 eV off (root mean square), where 0.5 was allowed and predicting no change gives 0.70. A change of insulator was 0.69 eV off for electrons, against 0.64, and 0.87 for holes, against 0.92. Without silica, both were about twice as far off as predicting no change. Against internal photoemission, the conduction edges of insulators other than silica lay 0.5 eV too low on silicon, on average, and 0.5 eV too high on germanium. Barriers for holes were 0.7 eV too high on average, and Al₂O₃'s and HfO₂'s on silicon 0.9 to 2.3 eV too high. Nine of the alloy channels weren't compared, SiGe among them. The channel's gap, which the barrier for electrons subtracts, is unchecked, as are the density, the permittivity and the bonds.", "properties": {}}, "caveats": ["By our own rule, a cell is partly crystallised if its cations' strongest Bragg peak is over half a perfect crystal's. Glassy ones have 0.15 to 0.4 of it, and some lie between.", "The hybrid's gaps of these glasses can miss those of real films by about 2 eV either way. Silica's is 9.9 eV against a measured 8.9 (Afanas'ev and Stesmans, 2000)."], "quench_ps": 15.0, "partly_crystallised": false, "density_g_cm3": 4.338, "optical_permittivity_zz": 3.157, "gap_ev": {"r2scan": 2.748, "hse06": 3.894, "dielectric_dependent_pbe0": 5.307, "dielectric_dependent_pbe0_with_vibrations": 5.206}, "cations": {"Al": {"anions_around": 4.267, "median_bond_angstrom": 1.789}, "Ga": {"anions_around": 4.429, "median_bond_angstrom": 1.88}}, "largest_force_left_ev_angstrom": 0.026, "structure_from_learned_potential": {"lattice_angstrom": [[11.571, 0.0, 0.0], [0.0, 11.571, 0.0], [0.0, 0.0, 11.571]], "sites_fractional": [["Al", 0.4422, 0.943, 0.4053], ["O", 0.757, 0.3562, 0.6662], ["O", 0.4408, 0.6166, 0.4088], ["O", 0.8804, 0.4231, 0.3885], ["Ga", 0.6256, 0.1332, 0.469], ["O", 0.3099, 0.8617, 0.3946], ["O", 0.2663, 0.445, 0.6337], ["Al", 0.1483, 0.6588, 0.4577], ["O", 0.0028, 0.3681, 0.7787], ["Ga", 0.8816, 0.7761, 0.2529], ["Ga", 0.0678, 0.4001, 0.9269], ["O", 0.8629, 0.321, 0.1706], ["O", 0.132, 0.4627, 0.0928], ["Al", 0.0271, 0.4079, 0.4404], ["O", 0.2272, 0.2195, 0.6144], ["Ga", 0.1571, 0.1609, 0.0587], ["O", 0.9317, 0.9418, 0.547], ["O", 0.8272, 0.0455, 0.7097], ["O", 0.9805, 0.9394, 0.8144], ["O", 0.676, 0.9567, 0.9368], ["O", 0.0969, 0.0208, 0.0011], ["Ga", 0.9883, 0.6367, 0.752], ["O", 0.1065, 0.3245, 0.3347], ["Ga", 0.5088, 0.9815, 0.935], ["O", 0.8516, 0.1101, 0.9409], ["Ga", 0.7597, 0.9203, 0.0711], ["O", 0.0303, 0.2481, 0.985], ["O", 0.3519, 0.4433, 0.2399], ["Ga", 0.4584, 0.3317, 0.3177], ["O", 0.2499, 0.702, 0.5679], ["Al", 0.3427, 0.2664, 0.8717], ["Ga", 0.0246, 0.9688, 0.1437], ["O", 0.7061, 0.1948, 0.3451], ["Al", 0.9438, 0.7914, 0.524], ["Ga", 0.8065, 0.5636, 0.3729], ["O", 0.4228, 0.8525, 0.9811], ["Ga", 0.199, 0.6711, 0.9237], ["Ga", 0.8692, 0.2369, 0.0341], ["O", 0.6934, 0.5606, 0.0157], ["O", 0.2877, 0.157, 0.9609], ["Ga", 0.8264, 0.289, 0.3235], ["Ga", 0.2554, 0.4968, 0.7745], ["Ga", 0.0041, 0.0826, 0.8867], ["O", 0.4949, 0.0689, 0.0641], ["O", 0.2273, 0.367, 0.8686], ["Ga", 0.1927, 0.8113, 0.6822], ["O", 0.041, 0.7377, 0.6411], ["Al", 0.988, 0.0023, 0.6743], ["O", 0.9242, 0.1646, 0.3655], ["Ga", 0.2393, 0.072, 0.5639], ["O", 0.3857, 0.017, 0.5514], ["O", 0.7247, 0.0021, 0.4598], ["O", 0.1488, 0.959, 0.6346], ["O", 0.0628, 0.5433, 0.475], ["Ga", 0.3804, 0.7397, 0.4886], ["O", 0.3135, 0.7029, 0.1393], ["Ga", 0.7623, 0.9395, 0.6037], ["O", 0.4501, 0.0307, 0.7963], ["Al", 0.6052, 0.3001, 0.9197], ["O", 0.6226, 0.9703, 0.6843], ["O", 0.5916, 0.4275, 0.84], ["O", 0.1023, 0.7058, 0.0402], ["Al", 0.6662, 0.6481, 0.1395], ["O", 0.8043, 0.7779, 0.6095], ["Al", 0.7617, 0.6353, 0.6214], ["O", 0.0723, 0.7918, 0.4288], ["Ga", 0.1628, 0.7266, 0.1992], ["Al", 0.741, 0.0606, 0.8339], ["O", 0.1439, 0.8849, 0.2152], ["O", 0.503, 0.8372, 0.5099], ["O", 0.2221, 0.6397, 0.3232], ["O", 0.7186, 0.0278, 0.187], ["O", 0.5673, 0.7007, 0.8951], ["O", 0.0628, 0.1189, 0.1907], ["O", 0.9944, 0.328, 0.5658], ["O", 0.9274, 0.479, 0.0009], ["O", 0.1584, 0.7978, 0.8409], ["O", 0.4178, 0.2588, 0.7398], ["O", 0.1581, 0.0678, 0.4142], ["O", 0.5124, 0.4418, 0.5972], ["O", 0.5838, 0.4244, 0.3379], ["Ga", 0.4001, 0.2013, 0.0844], ["Ga", 0.8115, 0.0449, 0.3315], ["O", 0.0398, 0.1363, 0.7396], ["Ga", 0.5582, 0.0638, 0.216], ["Ga", 0.4283, 0.7444, 0.8548], ["Ga", 0.7886, 0.4489, 0.0862], ["O", 0.9958, 0.6666, 0.2176], ["O", 0.7327, 0.3199, 1.0], ["O", 0.8906, 0.5525, 0.6573], ["Ga", 0.1598, 0.9119, 0.3744], ["Ga", 0.439, 0.8042, 0.135], ["O", 0.5758, 0.1998, 0.5948], ["O", 0.3732, 0.8127, 0.7226], ["O", 0.6701, 0.5809, 0.7241], ["O", 0.5228, 0.6681, 0.179], ["O", 0.7629, 0.5543, 0.2185], ["O", 0.9169, 0.697, 0.8759], ["O", 0.9191, 0.8866, 0.0484], ["O", 0.3327, 0.6097, 0.8672], ["O", 0.4962, 0.2234, 0.2089], ["Al", 0.5273, 0.1453, 0.724], ["Ga", 0.3744, 0.3322, 0.5932], ["O", 0.9172, 0.932, 0.2731], ["O", 0.1118, 0.5574, 0.836], ["Ga", 0.9992, 0.8227, 0.9155], ["O", 0.7001, 0.5752, 0.4927], ["Al", 0.0734, 0.17, 0.3325], ["O", 0.8605, 0.7137, 0.3991], ["Ga", 0.0961, 0.2738, 0.6803], ["Al", 0.6314, 0.4295, 0.691], ["Ga", 0.0136, 0.5755, 0.0896], ["Al", 0.8969, 0.398, 0.6678], ["O", 0.7465, 0.7788, 0.1548], ["O", 0.3747, 0.294, 0.4423], ["O", 0.6337, 0.1739, 0.8358], ["O", 0.2559, 0.2413, 0.1596], ["O", 0.4792, 0.9113, 0.2431], ["Al", 0.6355, 0.5731, 0.8739], ["O", 0.4606, 0.2978, 0.9695], ["Ga", 0.5531, 0.5123, 0.4609], ["O", 0.5167, 0.0698, 0.373], ["Ga", 0.472, 0.9224, 0.6559], ["Ga", 0.2066, 0.3833, 0.2127], ["Ga", 0.3783, 0.6001, 0.2568]]}, "structure_after_r2scan": {"lattice_angstrom": [[11.453, 0.24, -0.005], [0.24, 11.784, -0.075], [-0.005, -0.075, 11.479]], "sites_fractional": [["Al", 0.4399, 0.939, 0.4042], ["O", 0.7627, 0.3568, 0.6717], ["O", 0.4455, 0.6143, 0.4033], ["O", 0.8785, 0.4251, 0.3907], ["Ga", 0.6164, 0.1319, 0.4679], ["O", 0.309, 0.8582, 0.3919], ["O", 0.2802, 0.4394, 0.6296], ["Al", 0.1488, 0.6568, 0.4542], ["O", 0.0041, 0.3669, 0.7835], ["Ga", 0.8832, 0.7834, 0.2564], ["Ga", 0.0696, 0.3967, 0.9322], ["O", 0.8546, 0.3224, 0.1743], ["O", 0.1326, 0.458, 0.0997], ["Al", 0.0278, 0.4091, 0.4411], ["O", 0.2239, 0.2113, 0.6199], ["Ga", 0.1593, 0.1605, 0.0624], ["O", 0.9256, 0.939, 0.549], ["O", 0.8188, 0.0376, 0.7171], ["O", 0.9841, 0.9396, 0.8177], ["O", 0.6759, 0.9585, 0.9384], ["O", 0.1053, 0.0215, 0.0032], ["Ga", 0.9885, 0.6383, 0.75], ["O", 0.108, 0.3212, 0.337], ["Ga", 0.5027, 0.9778, 0.936], ["O", 0.8555, 0.1086, 0.9511], ["Ga", 0.761, 0.9208, 0.0734], ["O", 0.031, 0.2483, 0.9878], ["O", 0.358, 0.4419, 0.236], ["Ga", 0.47, 0.3329, 0.3141], ["O", 0.2516, 0.6997, 0.5645], ["Al", 0.3433, 0.2665, 0.8711], ["Ga", 0.0273, 0.9714, 0.1432], ["O", 0.7017, 0.1962, 0.3497], ["Al", 0.9407, 0.7914, 0.5248], ["Ga", 0.8133, 0.5703, 0.3726], ["O", 0.4185, 0.8532, 0.9823], ["Ga", 0.1986, 0.6639, 0.9206], ["Ga", 0.8705, 0.2392, 0.037], ["O", 0.6934, 0.5628, 0.0148], ["O", 0.2865, 0.1626, 0.9591], ["Ga", 0.8139, 0.2959, 0.3293], ["Ga", 0.2587, 0.4922, 0.7699], ["Ga", 0.0093, 0.0795, 0.8889], ["O", 0.486, 0.0631, 0.067], ["O", 0.229, 0.3716, 0.8714], ["Ga", 0.1912, 0.8083, 0.6818], ["O", 0.0397, 0.7363, 0.6397], ["Al", 0.9817, 0.9988, 0.6767], ["O", 0.9202, 0.171, 0.3671], ["Ga", 0.2299, 0.0675, 0.5664], ["O", 0.3786, 0.0136, 0.5479], ["O", 0.7236, 0.0051, 0.4577], ["O", 0.1438, 0.9544, 0.6348], ["O", 0.0629, 0.5445, 0.464], ["Ga", 0.3816, 0.7376, 0.4837], ["O", 0.3151, 0.701, 0.1337], ["Ga", 0.7561, 0.9415, 0.6029], ["O", 0.4468, 0.0305, 0.798], ["Al", 0.605, 0.3035, 0.9151], ["O", 0.6078, 0.986, 0.6665], ["O", 0.5876, 0.432, 0.8396], ["O", 0.1013, 0.6965, 0.0393], ["Al", 0.6717, 0.6536, 0.1389], ["O", 0.7978, 0.7803, 0.6125], ["Al", 0.7589, 0.6399, 0.6229], ["O", 0.0708, 0.7908, 0.4281], ["Ga", 0.163, 0.7265, 0.196], ["Al", 0.7454, 0.0635, 0.848], ["O", 0.1443, 0.8823, 0.2143], ["O", 0.5014, 0.833, 0.5101], ["O", 0.2252, 0.6395, 0.3192], ["O", 0.7167, 0.0274, 0.1888], ["O", 0.5665, 0.7054, 0.8906], ["O", 0.0617, 0.1191, 0.1917], ["O", 0.9975, 0.3339, 0.5675], ["O", 0.9301, 0.4812, 0.0033], ["O", 0.1584, 0.7925, 0.8422], ["O", 0.4215, 0.2556, 0.7413], ["O", 0.1506, 0.0638, 0.4155], ["O", 0.5216, 0.443, 0.5918], ["O", 0.5979, 0.42, 0.3343], ["Ga", 0.4026, 0.2029, 0.0843], ["Ga", 0.8117, 0.0524, 0.3333], ["O", 0.0277, 0.1337, 0.739], ["Ga", 0.554, 0.0589, 0.2168], ["Ga", 0.4215, 0.7452, 0.8556], ["Ga", 0.7892, 0.4502, 0.0854], ["O", 0.9972, 0.671, 0.2198], ["O", 0.7365, 0.3251, 0.9918], ["O", 0.891, 0.5547, 0.6565], ["Ga", 0.1552, 0.9091, 0.3759], ["Ga", 0.4366, 0.8022, 0.1358], ["O", 0.5657, 0.206, 0.5924], ["O", 0.3679, 0.8153, 0.7225], ["O", 0.6705, 0.5804, 0.7245], ["O", 0.5262, 0.6689, 0.1792], ["O", 0.7701, 0.56, 0.2173], ["O", 0.9124, 0.7025, 0.8723], ["O", 0.923, 0.8894, 0.0486], ["O", 0.3368, 0.6076, 0.8617], ["O", 0.5051, 0.2222, 0.206], ["Al", 0.5323, 0.1353, 0.7208], ["Ga", 0.3963, 0.3285, 0.5912], ["O", 0.9188, 0.936, 0.2743], ["O", 0.1136, 0.5581, 0.8283], ["Ga", 0.9978, 0.8207, 0.9141], ["O", 0.7021, 0.5813, 0.4911], ["Al", 0.0705, 0.1715, 0.3343], ["O", 0.8588, 0.7192, 0.4006], ["Ga", 0.0904, 0.265, 0.6836], ["Al", 0.6355, 0.4333, 0.6917], ["Ga", 0.0148, 0.5738, 0.0955], ["Al", 0.8998, 0.4036, 0.6715], ["O", 0.7492, 0.7818, 0.154], ["O", 0.3836, 0.2979, 0.4373], ["O", 0.6346, 0.1733, 0.8366], ["O", 0.2587, 0.2377, 0.1649], ["O", 0.4787, 0.9075, 0.2434], ["Al", 0.6318, 0.5748, 0.8741], ["O", 0.4616, 0.297, 0.9703], ["Ga", 0.5614, 0.5122, 0.456], ["O", 0.5093, 0.0656, 0.3731], ["Ga", 0.4628, 0.9221, 0.6546], ["Ga", 0.2117, 0.3801, 0.2193], ["Ga", 0.3809, 0.5973, 0.2509]]}, "run_times": ["r²SCAN and HSE06 on the channel's crystal in our DFT code (8 atoms): 26 s on 16 vCPUs (Intel Xeon).", "melt, quench and vibrations of the glass with PET-MAD, 6 runs (125 atoms): 1,262 to 3,240 s each on 4 vCPUs (AMD EPYC, Intel Xeon).", "r²SCAN relaxation of the glass in our DFT code, 6 runs (125 atoms): 113 to 561 s each on 16 vCPUs (AMD EPYC, Intel Xeon).", "levels of the glass in our DFT code, once with HSE06 and twice with dielectric-dependent PBE0, 6 runs (125 atoms): 274 to 1,217 s each on 16 vCPUs (AMD EPYC, Intel Xeon).", "melt and quench of the insulator on the channel with PET-MAD, 10 runs (239 atoms): 563 to 1,585 s each on 16 vCPUs (AMD EPYC, Intel Xeon).", "r²SCAN relaxation of the stack in our DFT code, 10 runs (239 atoms): 117 to 269 s each on 16 vCPUs (AMD EPYC, Intel Xeon)."]}